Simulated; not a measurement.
{"material": "amorphous C₈₁H₁₉ at 2.482 g/cm³", "nominal_atomic_percent": {"C": 81.0, "H": 19.0}, "how_its_cells_were_made": "Learned potentials (NEPs) cooled 6 melts of about 116 atoms (starting temperature 4000 K) at 35 to 140 K/ps, at the stated density. Of several coolings of each, the amorphous one of lowest energy was annealed by the learned potential PET-MAD. The amorphous ones were 6 from NEP89. VASP, in r²SCAN+rVV10 without spin, then relaxed each glass's atoms at 0 K. Springs hindered gas molecules from forming while it was hot. The density is an input. So fast a quench leaves far more dangling bonds than a real film has, and the composition may really crystallise or unmix.", "cell": "Number 4 of 6. One cell's values scatter about the glass's.", "atoms_in_the_cell": {"C": 94, "H": 22}, "structure": {"method": "A learned potential's quench, last relaxed in r²SCAN+rVV10 by our DFT code.", "cubic_cell_side_angstrom": 9.166, "positions_angstrom": {"C": [[0.43, 3.29, 0.96], [7.23, 6.92, 0.38], [2.68, 2.96, 1.76], [8.85, 8.4, 8.28], [8.29, 0.52, 8.73], [8.27, 3.21, 1.8], [6.86, 0.55, 8.64], [3.42, 6.61, 7.76], [2.38, 9.14, 3.43], [3.7, 3.87, 8.78], [8.99, 5.93, 6.34], [7.85, 1.71, 3.89], [7.8, 2.84, 6.67], [9.15, 4.49, 4.48], [3.73, 8.91, 6.97], [0.08, 1.47, 8.77], [3.12, 8.87, 1.05], [2.28, 2.02, 8.05], [7.97, 4.72, 3.89], [5.49, 1.56, 2.48], [6.87, 7.25, 2.69], [6.54, 2.11, 4.58], [1.82, 4.23, 1.11], [2.05, 5.42, 2.01], [3.67, 2.41, 8.54], [7.9, 7.21, 8.23], [2.55, 7.66, 5.48], [4.88, 1.65, 8.12], [4.42, 3.28, 3.92], [6.03, 1.67, 9.15], [4.74, 5.83, 2.04], [0.37, 4.77, 5.83], [0.93, 5.98, 2.58], [4.28, 8.5, 0.22], [4.43, 5.59, 4.81], [2.27, 4.38, 8.79], [4.12, 7.05, 9.01], [4.67, 0.09, 8.05], [7.9, 4.59, 2.42], [7.31, 9.14, 5.35], [1.48, 1.2, 0.0], [1.35, 2.08, 1.35], [5.24, 8.99, 4.1], [4.56, 6.01, 0.55], [8.79, 5.76, 1.87], [8.01, 3.33, 7.94], [5.46, 2.47, 3.64], [1.01, 7.9, 8.78], [2.1, 2.8, 4.25], [3.24, 0.67, 5.91], [4.74, 4.8, 8.91], [6.9, 3.78, 8.74], [7.56, 7.98, 6.01], [1.09, 6.7, 3.78], [5.81, 4.07, 5.9], [2.24, 6.6, 4.52], [1.75, 8.91, 0.45], [2.19, 5.77, 8.07], [3.88, 2.76, 0.85], [0.09, 8.87, 4.04], [3.05, 3.07, 3.32], [1.96, 2.82, 5.72], [8.57, 7.09, 5.54], [7.94, 7.01, 1.68], [8.54, 2.09, 2.74], [0.57, 1.4, 2.41], [6.01, 4.61, 8.24], [4.7, 0.38, 2.93], [3.39, 9.14, 2.4], [5.57, 6.9, 2.86], [6.69, 2.89, 0.71], [0.1, 2.97, 8.65], [6.05, 0.67, 5.12], [0.11, 7.53, 4.42], [6.03, 5.14, 6.88], [5.32, 2.28, 1.21], [2.69, 8.87, 4.87], [4.77, 4.28, 4.93], [3.32, 5.95, 3.96], [6.14, 8.84, 7.87], [5.19, 7.59, 4.18], [3.17, 7.7, 6.8], [6.76, 7.6, 7.2], [3.33, 5.66, 2.61], [1.05, 6.62, 8.4], [1.43, 3.35, 7.95], [5.92, 6.48, 6.52], [5.23, 6.67, 5.29], [8.22, 0.49, 4.45], [2.17, 1.56, 6.55], [8.9, 6.15, 7.81], [6.69, 3.01, 5.8], [1.26, 3.73, 6.46], [1.04, 0.3, 3.18]], "H": [[1.18, 2.45, 3.83], [8.63, 5.19, 8.25], [8.6, 2.23, 6.26], [5.21, 1.98, 7.14], [1.09, 8.84, 1.32], [5.47, 0.8, 6.01], [1.22, 1.0, 6.5], [6.9, 4.82, 2.09], [5.14, 8.57, 0.88], [8.58, 7.9, 1.72], [7.16, 5.2, 4.41], [1.97, 5.46, 7.05], [7.21, 7.93, 3.45], [9.07, 5.48, 0.86], [4.06, 5.91, 7.22], [6.39, 7.58, 0.45], [5.27, 4.88, 2.18], [0.73, 4.06, 3.84], [6.51, 1.17, 2.41], [9.09, 8.62, 7.23], [3.95, 1.36, 5.48], [6.83, 5.93, 0.33]]}}, "density": {"method": "It's an input.", "g_per_cm3": 2.48}, "pressure": {"method": "The static pressure at that density, in r²SCAN+rVV10 by our DFT code.", "known_error": "It was within 1.5 GPa of VASP's in 19 films. It depends on the quench, and isn't a prediction of a deposited film's stress.", "gpa": 6.9}, "thermal_conductivity": {"method": "Calculated by the harmonic theory of Allen and Feldman, in r²SCAN+rVV10 without spin, by our plane-wave PAW DFT code. That relaxed the cell's atoms again at its volume, to 0.003 eV/Å, and found its force constants by perturbation theory, at 500 eV and the k-point (¼, ¼, ¼). They were interpolated to 4×4×4 wavevectors. The long-ranged forces of the Born charges are left out in this cell, where the filled and empty levels at that k-point, which may be a defect's, lie within 0.5 eV, and the levels there are smeared by 0.05 eV. A mode's diffusivity sums its couplings to the others by the heat flux, and we gave that sum's delta function a Gaussian's standard deviation of 2.8 meV, which is four spacings of the lower half of the modes. The modes have Bose–Einstein statistics, and the structure is frozen at every temperature. Anharmonicity, the long free paths of sound waves, any electrons' heat and a film's interfaces are left out.", "known_error": "It failed its check, and can read far too low. For 17 films of silicon nitride, silicon and carbon at room temperature, it gave a median 0.7 of the measured value, and 0.4 to 1.0 for eight in ten. It told them apart no better than one constant does. Hydrogenated silicon came out at a third of the measured value, and a bulk diamond-like carbon at under a tenth. Three carbon films read 0.8 to 1.5 at room temperature, and 0.4 to 0.9 at 100 K.", "cautions": ["Some of these results are doubtful; see the notes after them."], "at_300_k_w_per_m_k": 1.73, "along_x_y_and_z_at_300_k_w_per_m_k": [1.76, 1.67, 1.75], "by_temperature_w_per_m_k": {"100 K": 0.429, "150 K": 0.787, "200 K": 1.14, "250 K": 1.46, "300 K": 1.73, "400 K": 2.14, "500 K": 2.42, "600 K": 2.6}, "notes_on_the_results": {"cautions": ["In this cell, halving or doubling the Gaussian changes the value at 100 K by 31%."]}}, "run_times": ["r²SCAN+rVV10 relaxation, perturbation theory and Allen–Feldman sums in our DFT code (116 atoms): 318 s on 16 vCPUs (AMD EPYC)."]}